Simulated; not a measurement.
{"formula": "SrGaGe", "space_group": "P6_3/mmc", "property": "surface energy and work function", "of": {"face": "(1 0 -1 0)", "termination": "0.5 Sr (out of 2 Sr), with Ga (out of GaGe) at 1.23 Å, Ge (out of GaGe) at 2.46 Å, 1.5 Sr (out of 2 Sr) at 3.69 Å and GaGe at 4.91 Å beneath it as cut"}, "method": {"name": "r²SCAN on a slab", "program": "dft", "known_error": "In our r²SCAN tests, work functions were 0.2 eV too low on average and up to 0.7 (37 faces of 16 crystals), and five elements' mean surface energies within 21% of measurement; compounds' are untested."}, "notes": ["The surface stress is rough: in our test on one face of a metal, it went from 0.8 to 1.9 N/m with the mesh and the thickness.", "The cut isn't flat, but goes round some atoms.", "The cut breaks 14.8 Sr–Ga (3.18 to 3.68 Å), 14.8 Sr–Ge (3.26 to 3.60 Å) and 4.9 Ga–Ge (2.53 Å) bonds per nm², for the two new faces together.", "The slab is bare and stoichiometric. A learned potential (PET-OMat) chose its cut and starting positions, from which r²SCAN relaxed it, with its middle held. A reconstruction may have been missed, and no other thickness was tried."], "caution": "The crystal's structure or ground state is in some doubt; see the notes after the results.", "values": {"surface_energy_J_per_m2": 0.91, "work_function_eV": 3.0, "tensile_surface_stress_averaged_over_directions_N_per_m": 1.1, "outer_atoms_move_out_from_slab_middle_A": {"Sr": 0.0}}, "structure": {"cell": {"a": 4.256, "c": 19.039}, "sites": [["Sr", "2a", 0, 0, 0], ["Sr", "2b", 0, 0, 0.25], ["Ga", "4f", "1/3", "2/3", 0.1437], ["Ge", "4f", "1/3", "2/3", 0.6122]], "relaxed_in": "r²SCAN", "starting_structure": "a calculated one from the Materials Project", "slab": {"atoms": 36, "thickness_A": 11.1, "surface_cell": {"a": 4.26, "b": 19.04, "gamma": 90.0}}}, "ground_state": {"method": "r²SCAN", "program": "dft", "energy_above_hull_meV_per_atom": 0, "magnetic_order": "none"}, "notes_on_the_results": {"notes": ["Another cut of this face gives 0.92 J/m².", "The remaining notes are on the crystal's structure and ground state.", "Learned potentials relaxed some other structures of this formula and put them higher, and DFT didn't calculate them, so one may still be lower."]}, "run_times": {"this_property": ["The learned potential PET-OMat, first guess at the structure, which DFT may not use (12 atoms): 9 s on 4 vCPUs (AMD EPYC).", "The learned potential PET-OMat, screening and relaxations of candidate slabs, 3 runs (at most 112 atoms): from 28 s (1 face) to 4.4 min (14 faces) on 16 vCPUs, summing to 5.7 min.", "r²SCAN relaxation in a fixed cell (48 atoms, 18 k-points, cell with vacuum, 5 steps): 5 s on one H100 GPU.", "r²SCAN single point (48 atoms, 39 k-points, cell with vacuum): 4 s on one H100 GPU.", "r²SCAN single point, 2 runs (12 atoms): 7 s (676 k-points) and 53 s (897 k-points) on 16 vCPUs (AMD EPYC).", "r²SCAN relaxation in a fixed cell, 5 runs (cell with vacuum): from 14 s (12 atoms, 81 k-points, 4 steps) to 85 s (36 atoms, 18 k-points, 7 steps) on 16 vCPUs (AMD EPYC), summing to 3.1 min.", "r²SCAN single point, 2 runs (12 atoms, 169 k-points, cell with vacuum): 34 s each on 4 vCPUs (AMD EPYC).", "r²SCAN single point, 5 runs: from 26 s (12 atoms, 702 k-points) to 67 s (24 atoms, 416 k-points) on 16 vCPUs (AMD EPYC), summing to 3.9 min.", "Together these used 3.8 vCPU-hours and 9 s of an H100.", "These runs were for 6 cuts of its faces together."]}}